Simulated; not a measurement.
{"material": "amorphous B₆₀Al₂₇Ge₈P₅ oxide", "family": "silicate glasses and oxynitrides", "design": {"base": "B", "second": "Ge", "second_percent": 8, "third": "P", "third_percent": 5, "fourth": "Al", "fourth_percent": 27, "nitrogen": 0}, "nominal_atomic_percent": {"Al": 10.42, "B": 23.17, "Ge": 3.09, "O": 61.39, "P": 1.93}, "method": "One cell of this glass, which learned potentials quenched from the melt and DFT then relaxed. One cell's values scatter about the glass's. Springs kept the hot anions from pairing. So fast a quench leaves more disorder than a real glass has, and the composition may really crystallise or unmix. VASP then calculated the cells in r²SCAN+rVV10 at one k-point, without spin. A cell counts as relaxed if no force is over 0.15 eV/Å. A learned potential proposes how the ions follow a strain or a field, and directions in which it slides are pinned. That can leave one cell's modulus a fifth too high. The moduli are Voigt's averages, an upper bound. Neighbours are counted within 1.32 times the cation's usual distance to its three nearest anions, and their means are over the cations. The mean bond length averages each kind of bond's median. The formation energy is from the elements' crystals and molecules, whose runs had their own cutoff and k-meshes, with no correction. The electrons' responses are plain r²SCAN's. The spectrum is of independent electrons on a finer mesh, with the empty bands raised by HSE06's shift. Tauc's line is fitted where α is 30,000 to 200,000 per cm, and no gap is given where it ends well below the cells' lowest transitions. The index is at 633 nm, from ε∞ in a finite field, with that spectrum's dispersion.", "check_against_measurements": {"summary": "Against measurements on dense films and bulk glasses of oxides and oxynitrides, this method's mean error, and its root-mean-square error in a change, were: density 1% low and 5% (45 cases); Young's modulus 18% low and 21% (29 cases); index 1% high and 3% (34 cases); dielectric constant κ 3% low and 37% (76 cases); Tauc gap 13% low and 23% (31 cases, and 1 with no value). Over amorphous materials of all sorts, they were 1% high and 2% for 50 bond lengths, and 1% high and 13% for 53 coordination numbers. No formation energy or thermal conductivity was compared.", "properties": {"density": {"bar": "met", "least_change_taken_as_resolved": "12%"}, "Young's modulus": {"bar": "missed, with an error in a change of 21% (23% among films), against a bar of 11% and 64% for predicting no change", "least_change_taken_as_resolved": "26%"}, "refractive index": {"bar": "missed, with an error in a change of 4.1% among films, against a bar of 3.5% and 19% for predicting no change", "least_change_taken_as_resolved": "7%"}, "dielectric constant κ": {"bar": "missed, with an error in a change of 37% (45% among films), against a bar of 15% and 90% for predicting no change", "least_change_taken_as_resolved": "57%"}, "Tauc gap": {"bar": "missed, with an error in a change of 23%, against a bar of 9% and 39% for predicting no change", "least_change_taken_as_resolved": "26%"}, "mean bond length": {"bar": "missed, with an error in a change of 2.7% among films, against a bar of 2% and 22% for predicting no change", "least_change_taken_as_resolved": "4%"}, "mean coordination number": {"bar": "missed, with an error in a change of 13% (15% among films), against a bar of 10% and 69% for predicting no change", "least_change_taken_as_resolved": "17%"}}}, "atoms_in_the_cell": {"Al": 11, "B": 23, "Ge": 3, "O": 62, "P": 2}, "density_g_per_cm3": 2.322, "mean_coordination": 3.436, "mean_bond_length_angstrom": 1.543, "formation_energy_ev_per_atom": -2.587, "failures": ["It gave no elastic constants. They came out unstable, which this method's noise can cause."], "structure_from_the_learned_potential": {"cubic_cell_side_angstrom": 10.858, "positions_angstrom": {"Al": [[0.447, 8.644, 1.22], [5.731, 6.85, 6.897], [10.103, 6.001, 4.396], [6.962, 9.905, 3.894], [7.211, 8.075, 0.376], [8.949, 6.546, 2.075], [2.95, 7.038, 8.419], [10.168, 3.204, 9.008], [2.923, 5.977, 5.859], [2.699, 0.124, 8.103], [8.395, 0.326, 10.698]], "B": [[8.805, 2.948, 0.749], [1.151, 9.068, 9.3], [4.38, 1.98, 8.596], [3.159, 1.922, 2.374], [7.96, 10.82, 6.157], [9.717, 4.288, 6.446], [6.895, 3.412, 4.629], [2.031, 9.827, 5.625], [1.358, 0.274, 2.546], [6.933, 8.651, 8.544], [1.203, 5.347, 8.35], [9.008, 8.821, 7.401], [7.277, 6.976, 4.513], [8.796, 9.416, 1.993], [10.846, 8.313, 6.008], [0.761, 6.056, 1.747], [10.65, 1.509, 4.061], [9.462, 1.798, 6.383], [2.976, 8.162, 3.987], [3.594, 4.1, 1.395], [8.923, 3.071, 3.09], [0.092, 0.539, 9.368], [2.15, 5.243, 10.776]], "Ge": [[7.149, 4.409, 7.28], [4.496, 9.013, 9.97], [4.199, 3.795, 3.964]], "O": [[8.291, 8.708, 8.588], [9.74, 2.995, 7.089], [3.818, 8.149, 2.837], [8.73, 5.097, 6.949], [7.391, 3.099, 8.56], [1.171, 10.51, 9.044], [2.66, 9.385, 4.461], [10.226, 1.43, 5.356], [0.305, 1.811, 9.04], [4.205, 9.584, 0.787], [8.533, 9.598, 6.387], [8.461, 1.049, 6.887], [6.13, 5.545, 8.008], [5.162, 2.467, 9.706], [6.627, 6.29, 5.48], [10.716, 7.455, 4.996], [4.064, 7.392, 9.728], [2.678, 10.672, 6.426], [1.756, 5.915, 7.235], [5.902, 7.976, 1.542], [2.512, 0.787, 2.03], [0.135, 4.62, 8.484], [7.029, 0.138, 5.227], [6.178, 8.416, 7.493], [8.128, 9.619, 0.738], [3.508, 2.744, 1.323], [8.386, 6.337, 3.802], [9.65, 8.303, 1.983], [8.203, 3.208, 4.255], [2.632, 6.982, 4.507], [0.777, 9.407, 5.99], [9.307, 3.474, 10.47], [1.317, 7.261, 1.796], [8.642, 3.736, 1.92], [10.073, 2.325, 3.127], [6.939, 8.208, 4.178], [10.509, 5.762, 2.606], [6.345, 8.788, 9.839], [6.587, 3.439, 5.962], [3.808, 4.788, 2.543], [8.471, 10.153, 3.026], [1.954, 8.459, 8.419], [8.407, 1.661, 0.896], [1.085, 5.129, 0.786], [5.499, 10.082, 2.876], [8.073, 6.645, 0.638], [0.53, 8.559, 10.355], [3.407, 2.253, 3.673], [3.658, 4.484, 5.427], [3.106, 1.824, 8.42], [5.465, 1.573, 7.711], [0.723, 10.177, 1.871], [5.92, 3.527, 3.706], [4.058, 10.308, 8.994], [9.847, 0.001, 9.869], [2.0, 5.755, 9.464], [7.125, 0.771, 9.512], [0.86, 0.764, 3.736], [10.124, 8.105, 7.207], [3.983, 6.895, 6.946], [10.454, 4.614, 5.385], [3.367, 4.8, 0.224]], "P": [[4.858, 8.965, 2.063], [6.427, 1.953, 8.893]]}}, "structure_relaxed_by_dft": {"cubic_cell_side_angstrom": 10.912, "positions_angstrom": {"Al": [[0.47, 8.757, 1.258], [5.753, 6.894, 6.928], [10.156, 6.04, 4.435], [7.003, 10.004, 3.887], [7.246, 8.142, 0.401], [9.018, 6.686, 2.128], [2.962, 7.051, 8.466], [10.245, 3.201, 9.018], [2.952, 6.008, 5.899], [2.706, 0.067, 8.115], [8.44, 0.312, 10.672]], "B": [[8.894, 2.942, 0.707], [1.16, 9.093, 9.355], [4.388, 1.909, 8.597], [3.256, 1.866, 2.465], [7.996, 10.878, 6.201], [9.755, 4.314, 6.48], [6.955, 3.483, 4.626], [1.974, 9.861, 5.631], [1.406, 0.275, 2.615], [6.93, 8.668, 8.615], [1.233, 5.346, 8.376], [9.017, 8.851, 7.479], [7.331, 7.071, 4.528], [8.843, 9.538, 1.983], [10.87, 8.358, 6.068], [0.782, 6.174, 1.789], [10.706, 1.513, 4.097], [9.508, 1.815, 6.418], [2.97, 8.207, 3.998], [3.57, 4.058, 1.429], [8.981, 3.062, 3.078], [0.073, 0.498, 9.338], [2.159, 5.271, 10.836]], "Ge": [[7.191, 4.426, 7.324], [4.497, 9.033, 10.038], [4.244, 3.826, 3.999]], "O": [[8.292, 8.694, 8.659], [9.762, 3.02, 7.125], [3.86, 8.239, 2.879], [8.774, 5.124, 7.002], [7.376, 3.088, 8.579], [1.174, 10.531, 9.055], [2.534, 9.411, 4.432], [10.27, 1.458, 5.387], [0.278, 1.773, 9.008], [4.211, 9.621, 0.799], [8.531, 9.652, 6.49], [8.51, 1.059, 6.917], [6.175, 5.588, 8.025], [5.165, 2.399, 9.715], [6.653, 6.41, 5.494], [10.782, 7.472, 5.072], [4.044, 7.412, 9.802], [2.688, 10.648, 6.439], [1.784, 5.93, 7.268], [5.94, 8.071, 1.567], [2.627, 0.7, 2.17], [0.172, 4.606, 8.498], [7.086, 0.142, 5.247], [6.164, 8.452, 7.568], [8.171, 9.693, 0.716], [3.517, 2.696, 1.384], [8.451, 6.41, 3.842], [9.711, 8.424, 2.004], [8.254, 3.242, 4.24], [2.701, 7.019, 4.545], [0.707, 9.486, 6.029], [9.402, 3.489, 10.486], [1.331, 7.384, 1.874], [8.719, 3.704, 1.893], [10.112, 2.291, 3.137], [7.038, 8.303, 4.142], [10.569, 5.869, 2.636], [6.346, 8.812, 9.916], [6.655, 3.491, 5.967], [3.755, 4.772, 2.573], [8.495, 10.283, 3.002], [1.928, 8.445, 8.467], [8.491, 1.649, 0.811], [1.101, 5.275, 0.803], [5.523, 10.165, 2.885], [8.119, 6.724, 0.7], [0.567, 8.633, 10.451], [3.551, 2.226, 3.748], [3.676, 4.51, 5.46], [3.116, 1.767, 8.401], [5.495, 1.52, 7.713], [0.714, 10.304, 1.885], [5.974, 3.651, 3.71], [4.049, 10.314, 9.038], [9.871, 10.86, 9.816], [2.033, 5.742, 9.501], [7.151, 0.753, 9.516], [0.891, 0.796, 3.788], [10.14, 8.148, 7.263], [4.006, 6.914, 7.001], [10.482, 4.637, 5.408], [3.338, 4.733, 0.238]], "P": [[4.883, 9.042, 2.083], [6.438, 1.924, 8.899]]}}, "run_times": ["melt and quench on the learned potential PET-MAD-S 1.6 (with VASP's single points, to correct its pressure), 6 runs (101 atoms): 3,196 to 5,104 s each on 4 vCPUs (Intel Xeon).", "r²SCAN+rVV10 relaxation in VASP, 6 runs (101 atoms): 561 to 4,243 s each on 16 vCPUs (AMD EPYC, Intel Xeon).", "r²SCAN response to a field in VASP, 4 runs (101 atoms): 1,023 to 1,814 s each on 16 vCPUs (AMD EPYC).", "r²SCAN+rVV10 force constants in VASP, 4 runs (101 atoms): 1,187 to 1,475 s each on 16 vCPUs (AMD EPYC).", "r²SCAN+rVV10 elastic constants in VASP, 5 runs (101 atoms): 1,787 to 2,295 s each on 16 vCPUs (AMD EPYC, Intel Xeon).", "HSE06 levels in VASP, 4 runs (101 atoms): 133 to 203 s each on 16 vCPUs (AMD EPYC).", "r²SCAN optical spectrum in VASP, 4 runs (101 atoms): 441 to 551 s each on 16 vCPUs (AMD EPYC, Intel Xeon).", "r²SCAN response to a field in VASP (again, by damped steps, as the Born charges had missed their sum rule) (101 atoms): 1,843 s on 16 vCPUs (AMD EPYC).", "r²SCAN+rVV10 elastic constants in VASP, with no result: 2,055 s on 16 vCPUs (AMD EPYC)."]}